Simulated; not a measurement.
{"formula": "Co3Sn(PO4)4", "space_group": "Pm", "property": "effective masses", "method": {"name": "r²SCAN+U without spin–orbit coupling or phonons, as the bare bands' conductivity masses, averaged over each edge's carriers at 300 K", "program": "The DFT code and BoltzTraP2 26.3.1"}, "notes": ["A carrier's mass is the harmonic mean over directions.", "The distance to the next band is the least at one k-point, among the states within 0.1 eV of the edge.", "The moments are held in their order, which a real crystal may have lost at 300 K. Another order, even of nearly the same energy, can halve or double a heavy mass.", "Values are capped at 50 mₑ. A heavier mass is only rough, and the interpolation's noise can make it far too light.", "These masses can depend strongly on the U, and with the same U two codes differed by a quarter in one of our tests. Real carriers in such a crystal may hop as small polarons, which are left out.", "The remaining notes are on the crystal's structure and ground state.", "In our tests on oxides, the gap in r²SCAN with a U missed measured ones by 0.5 eV on average, and was about as often too wide as too narrow.", "r²SCAN+U can choose the wrong magnetic order, or give one to a crystal that really has none."], "caution": "Some of these results are doubtful; see the notes after them.", "structure": {"cell": {"a": 4.814, "b": 5.828, "c": 9.818, "beta": 89.5}, "sites": [["Co", "1a", 0, 0, 0], ["Co", "1a", 0.3818, 0, 0.5077], ["Co", "1b", 0.5209, 0.5, 0.954], ["Sn", "1b", 0.8921, 0.5, 0.4477], ["P", "1a", 0.5509, 0, 0.8237], ["P", "1a", 0.8498, 0, 0.314], ["P", "1b", 0.0742, 0.5, 0.13], ["P", "1b", 0.3225, 0.5, 0.6404], ["O", "1a", 0.1538, 0, 0.3412], ["O", "1a", 0.2372, 0, 0.851], ["O", "1a", 0.6106, 0, 0.674], ["O", "1a", 0.7944, 0, 0.1606], ["O", "1b", 0.1414, 0.5, 0.2836], ["O", "1b", 0.2775, 0.5, 0.792], ["O", "1b", 0.6333, 0.5, 0.6083], ["O", "1b", 0.7617, 0.5, 0.1132], ["O", "2c", 0.222, 0.2944, 0.0595], ["O", "2c", 0.1712, 0.2975, 0.5654], ["O", "2c", 0.6951, 0.2069, 0.8984], ["O", "2c", 0.6945, 0.2075, 0.3834]], "relaxed_in": "r²SCAN+U (U = 2.3 eV on Co)", "starting_structure": "a calculated one from the Materials Project"}, "values": {"electron_mass_mₑ": 26, "electron_masses_by_direction_mₑ": {"along b": 16, "along a": 19, "along c": "over 50"}, "electron_density_of_states_mass_mₑ": 11, "effective_density_of_conduction_states_at_300_K_per_cm3": 9.5e+20, "distance_to_the_next_conduction_band_of_its_spin_eV": 0.0, "hole_mass_mₑ": 8.5, "hole_masses_by_direction_mₑ": {"along a": 5.2, "along b": 6.2, "along c": "over 50"}, "hole_density_of_states_mass_mₑ": 5.0, "effective_density_of_valence_states_at_300_K_per_cm3": 2.8e+20, "distance_to_the_next_valence_band_of_its_spin_eV": 0.33}, "ground_state": {"method": "r²SCAN+U", "program": "dft", "energy_above_hull_meV_per_atom": 49, "magnetic_order": "antiferromagnetic", "kind_of_order_is_decided_in_this_method": false}, "notes_on_the_results": {"notes": ["Electrons: 15.6 mₑ along b, 19.1 along a and over 1100 along c, with a harmonic mean of 25.5. Their density-of-states mass, with all bands and valleys, is 11.3 mₑ. At the edge's own wavevector, the next band of its spin lies 0.21 eV higher. Among the states within 0.1 eV of the edge, that vertical distance falls to zero.", "Holes: 5.23 mₑ along a, 6.22 along b and over 100000 along c, with a harmonic mean of 8.53. Their density-of-states mass, with all bands and valleys, is 5.00 mₑ. At the edge's own wavevector, the next band of its spin lies 0.56 eV lower. Among the states within 0.1 eV of the edge, that vertical distance falls to about 0.33 eV.", "The gap of these bands, 0.71 eV, is well under HSE06's, 1.63, but HSE06 can overstate the gaps of such compounds, so either may be the nearer.", "The magnetic cell is twice as large as the crystal's primitive cell. That folds the bands, so the next band can be the same one, brought from another wavevector.", "The remaining notes are on the crystal's structure and ground state.", "Against the structure on which the magnetic orders were first compared, the lowest one's relaxation strains the crystal by up to 1.1% and shifts atoms by up to 0.08 Å."], "on_the_method": {"known_error": "We have no test on magnets or on bands as narrow as its electrons' and holes', whose masses depend strongly on the functional and the U, and whose real carriers often hop as small polarons."}}, "run_times": {"this_property": ["r²SCAN+U single point with band energies, 7 runs (48 atoms, 64 k-points, spin-polarised): from 43 s (bands at 1 k-point) to 4.2 min (bands at 160 k-points) on 16 vCPUs (AMD EPYC), summing to 20 min.", "BoltzTraP2, band interpolation and Boltzmann transport (48 atoms, 16 bands, 85 irreducible k-points): 6 s on 4 vCPUs (AMD EPYC).", "Together these used 5.5 vCPU-hours."]}}